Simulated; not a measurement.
{"formula": "Ag2Mn2GeS6", "space_group": "C2/m", "property": "magnetocrystalline anisotropy and orbital moments", "method": {"name": "r²SCAN with spin–orbit coupling, in the projected form, by second variation", "program": "dft", "known_error": "Our tests hardly cover such a crystal, and so don't give its error. r²SCAN has no unique form for spins that can tilt. On 60 random magnets with small cells, in the DFT code but with older PAW data and coarser k-meshes, the spin–orbit part in its multicollinear form, which we trust less, differed from the projected form's by a median of 21%, and had the other sign for 6. In the projected form, second variation came within 10% of self-consistent runs for 56 of the 58 of those that had both."}, "notes": ["These values belong to the calculated collinear order, which may well not be the real one, and another order would have others.", "None of the insulators with first-row d³ or high-spin d⁵ ions that we set against measurement had a measured anisotropy over 0.3 meV per magnetic atom. Where the calculated one was larger, PBE and r²SCAN have differed by as much as a factor of two or three.", "The anisotropy is for 0 K, and includes the dipolar energy. We haven't tested the orbital moments against measurements.", "An element's sites are numbered as they come in the structure.", "The remaining notes are on the crystal's structure and ground state.", "r²SCAN can choose the wrong magnetic order, or give one to a crystal that really has none."], "caution": "Some of these results are doubtful; see the notes after them.", "values": {"anisotropy_constant_MJ_per_m3": 0.53, "anisotropy_energy_meV_per_magnetic_atom": 0.35, "easy_axis": "[1 −0.03 −0.91]", "hard_axis": "[0.48 1 0.40]", "direction_is_clear_of_the_known_error": null, "orbital_moments_μB": {"spins along [1 −0.03 −0.91]": {"Ag": 0.001, "Mn": -0.002}, "spins along [1 −0.29 1]": {"Ag": 0.003, "Mn": 0.004}}}, "structure": {"cell": {"a": 6.373, "b": 10.261, "c": 6.699, "beta": 101.33}, "sites": [["Ag", "4g", 0, 0.1573, 0], ["Mn", "4h", 0, 0.3362, 0.5], ["Ge", "2c", 0, 0, 0.5], ["S", "4i", 0.7068, 0, 0.6958], ["S", "8j", -0.184, 0.1676, 0.2897]], "relaxed_in": "r²SCAN", "starting_structure": "a calculated one from the Alexandria database"}, "ground_state": {"method": "r²SCAN", "program": "dft", "energy_above_hull_meV_per_atom": 61, "magnetic_order": "antiferromagnetic"}, "notes_on_the_results": {"notes": ["In the calculated order, spins are opposed in all of the Mn–Mn pairs at 3.36 Å and in half at 3.64 Å. The real crystal's pattern can be another.", "These values may be far off, even in sign, since it is an insulator whose Mn has 4 of one spin's d orbitals, and none of the other's, over 80% full.", "Spin–orbit coupling is added to the collinear state by second variation. In r²SCAN the spin moments within atomic spheres are Mn ±3.66; S2 ±0.06 and ±0.03 μB. Without spin–orbit coupling, and on a rough k-mesh, the gap is about 0.4 eV.", "The easiest direction comes out as [1 −0.03 −0.91]. Spins along [1 −0.29 1] cost 0.354 meV per magnetic atom more, and along [0.48 1 0.40], the hardest, 0.386. The barrier between the first two is K = 0.53 MJ/m³. The order has less symmetry than the crystal, and this is for the domain whose spins are reversed by the shortest step along [1 −1 0] and kept by that along [110].", "In meV per magnetic atom, the energy along [1 −0.29 1] less that along [1 −0.03 −0.91] is made of +0.353 from spin–orbit coupling in second variation and +0.001 from the dipolar fields between the atoms (without a sample's shape). Half the change in each element's spin–orbit energy is Ag −0.004, Mn +0.391, Ge +0.000, S −0.033. That splits what two elements cause together equally between them, and would add up to the first part if second order were exact.", "Orbital moments are means over a site's atoms, projected on orthogonalised (Löwdin) atomic orbitals, in second variation, and positive where parallel to the atom's spin.", "The dipolar part is summed over the spin density of the run without spin–orbit coupling. It leaves out each atom's field on itself, taking an atom to be all the points that lie nearest to it. With touching spheres as the atoms, it would be +0.006 meV per magnetic atom, in place of +0.001.", "In its projected form, r²SCAN sees the spin density only along the direction that is being tested, so a tilt of the spins away from that direction has no exchange field.", "The finest k-mesh has 480 points, with a smearing of 0.05 eV. The directions are compared by their free energies at that smearing. The PAW data and the cutoff, of 528 eV, are the defaults of the DFT code.", "The remaining notes are on the crystal's structure and ground state.", "The crystal's relaxation moved far from the starting structure.", "Without a U, the gap in r²SCAN of a compound with moments on an open d shell can be several times too narrow."]}, "run_times": {"this_property": ["r²SCAN single point (22 atoms, 60 k-points, spin-polarised): 65 s on 8 vCPUs (Intel Xeon).", "NumPy and SciPy, dipolar sum over the spin density: 17 s on 8 vCPUs (Intel Xeon).", "r²SCAN single point with force-theorem magnetic anisotropy, continued from the converged state (22 atoms, 60 k-points, 480-point k-mesh for the non-self-consistent bands, spin-polarised): 12 min on 8 vCPUs (Intel Xeon).", "Together these used 1.7 vCPU-hours."]}}